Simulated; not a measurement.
{"material": "Hf0.5Zr0.5O2 with Ga on 3.12% of the cation sites and F on 1.56% of the anion sites, stress-free", "series": ["Hf0.5Zr0.5O2 with 1 X on cation sites and 1 F on anion sites, in a cell of 32 formula units, stress-free: the element X changes", "Fluorite oxides with 1 Ga on cation sites and 1 F on anion sites, in a cell of 32 formula units, stress-free: the host changes", "Hf0.5Zr0.5O2 with n Ga on cation sites and n F on anion sites, in a cell of 32 formula units, stress-free: the number n changes"], "method": "Plane-wave PAW DFT in our DFT code, with static nuclei, in a neutral periodic cell of 32 formula units, Zr16Hf15GaO63F. Structures were searched with the learned potential PET-MAD, which also proposed the steps, and relaxed on r²SCAN+rVV10's forces at the k-point (¼, ¼, ¼). Values in r²SCAN, PBEsol and LDA are each relaxed again in that functional, on its own lattice, and HSE06's are single points on the r²SCAN+rVV10 structures. Energies, gaps and charges are taken on four k-points that include Γ, after a search for lower electronic states, which also tries spin in the main method, and in the others if the gap is narrow. A gap is between the last filled and the first empty level there, a defect's included. The smooth cutoff is centred at 570 eV, or 510 eV in HSE06. The cell's edges are free and its angles held. The polar phase's long axis is a, its polar and spacer layers alternate along b, and its polar axis is c. Space groups are those of the pure oxides. The starting state was tested for a plateau by relaxing its atoms further, towards 0.001 eV/Å, and then its cell if they moved, and any fall of over 0.5 meV per formula unit was kept. The reversed states and any minimum on a route weren't tested so. The cations are in one fixed quasi-random arrangement. Coordinations are Hoppe's effective ones, with their weighted bond lengths. The dopants' and vacancies' sites aren't searched again in the reversed state, so it can differ in energy. Uniform reversal is a climbing elastic band on which the rows of anions along c are held in step, as is the ions' net shift along a and b. The atoms are otherwise free. A barrier is its top over the starting state. That top wasn't tested for a second unstable direction, so a lower way may lie beside it. The polarisation is half the charge that a reversal moves along c, by Berry phases. Those phases, and the images' and the reversed state's energies, are at (¼, ¼, ¼). The steepest slope is the field along c at which the band's own path would run downhill throughout. Nothing is relaxed in a field, so it only estimates the intrinsic coercive field. Real films switch by nuclei and moving walls, at lower fields. The free path holds no atoms, and its barrier depends on the cell's size. It was searched with PET-MAD, on which its way between the saddles rests. The other methods have only the saddle that is highest in the main one.", "known_errors": ["The checks against measurements give mean differences, for r²SCAN+rVV10 unless another method is named. Our marks were set beforehand. A value's is in brackets, and changes between compositions or stresses have to be within 50% of their size, with 80% going the right way.", "The polarisation by the tetragonal route, against spontaneous ones inferred from Y-doped HfO2 films: 12% off on 3 values (mark 20%). This met our marks.", "That polarisation, against √3 times the remanent one of (111) HfO2 films with Ce, Y or Zr: 2.1 times as large on 5 values (mark 20%); the changes are 46% off; 2 of 2 go the right way. This missed our marks. A remanent value counts only the part of a film that is polar and switches.", "The steepest slope of a uniform reversal's energy against its polarisation, on the route where it's least, against the coercive fields along c of (111) HfO2 films with Ce, Y or Zr: 7.7 times as large on 5 values (mark 50%). This missed our marks. Films switch by nuclei and moving walls.", "Barriers have no measured values. Other dopants weren't checked, nor the effects of vacancies or strain.", "VASP's r²SCAN+rVV10 differs by 4% on 22 barriers (of 74 meV per formula unit on average).", "In undoped crystals, on 24 barriers (of 106 meV per formula unit on average), the differences from the RPA are 5% for r²SCAN+rVV10, 7% for r²SCAN, 5% for PBEsol, 9% for LDA and 12% for HSE06.", "The free path is searched twice, the second time harder, and the lower sound one is kept. ", "Our DFT code warns that the Berry phases' mesh is coarse, but 2×2×4 k-points changed 15 polarisations by 0.3% at most.", "Another quasi-random arrangement of the dopants changed 48 uniform barriers by 11% on average, and 37 meV per formula unit at most."], "doubts": ["Some of these results are doubtful; see the notes after them."], "starting_state": {"r²SCAN+rVV10": {"a_b_c_A": [5.254, 5.035, 5.061], "volume_per_cation_site_A3": 33.47, "by_element": {"Ga": {"coordination": 5.0, "bond_A": 1.992, "bader_charge_e": 2.01}, "Hf": {"coordination": 6.7, "bond_A": 2.132, "bader_charge_e": 2.73}, "Zr": {"coordination": 6.7, "bond_A": 2.142, "bader_charge_e": 2.69}, "O": {"coordination": 3.4, "bond_A": 2.131, "bader_charge_e": -1.35}, "F": {"coordination": 2.8, "bond_A": 2.187, "bader_charge_e": -0.81}}, "mean_anion_shifts_from_fluorite_A": {"tetragonal_along_a": 0.361, "polar_along_c": 0.274, "antipolar_along_c": 0.275}}, "gap_eV": {"r²SCAN+rVV10": 4.53, "HSE06": 5.67}}, "uniform_reversal": {"by the tetragonal structure": {"motion": "The threefold oxygens go back through their fluorite sites, and the same layers end polar.", "barrier_meV_per_formula_unit": {"r²SCAN+rVV10": 52.2, "r²SCAN": 57.7, "PBEsol": 50.5, "LDA": 49.0, "HSE06": 49.8}, "polarisation_uC_per_cm2": {"r²SCAN+rVV10": 50.4, "r²SCAN": 48.4, "PBEsol": 51.1, "LDA": 53.5}, "steepest_slope_as_a_field_there_and_back_MV_per_cm": {"r²SCAN+rVV10": [11.1], "r²SCAN": [14.4, 12.9], "PBEsol": [12.7, 10.7], "LDA": [13.0, 11.2]}, "reversed_state's_energy_meV_per_formula_unit": {"r²SCAN+rVV10": 10.9, "r²SCAN": 10.8, "PBEsol": 10.6, "LDA": 11.4}, "r²SCAN+rVV10": {"tetragonal_minimum": "yes", "anions'_mean_travel_against_the_cations_A": 0.547, "effective_charge_of_an_anion_over_that_travel_e": -1.93, "images": {"charge_switched_uC_per_cm2": [0.0, 6.7, 13.1, 20.2, 29.4, 37.3, 49.9, 62.7, 72.0, 80.1, 87.5, 94.2, 100.9], "energy_meV_per_formula_unit": [0.0, 7.2, 23.6, 41.1, 49.6, 46.6, 41.7, 47.6, 52.2, 46.7, 32.7, 17.7, 10.9], "largest_force_left_eV_per_A": 0.04}}, "top": {"r²SCAN+rVV10": {"a_b_c_A": [5.227, 5.066, 5.07], "volume_per_cation_site_A3": 33.57, "by_element": {"Ga": {"coordination": 4.1, "bond_A": 1.91, "bader_charge_e": 2.0}, "Hf": {"coordination": 6.3, "bond_A": 2.122, "bader_charge_e": 2.73}, "Zr": {"coordination": 6.3, "bond_A": 2.133, "bader_charge_e": 2.7}, "O": {"coordination": 3.1, "bond_A": 2.12, "bader_charge_e": -1.35}, "F": {"coordination": 2.9, "bond_A": 2.199, "bader_charge_e": -0.81}}, "mean_anion_shifts_from_fluorite_A": {"tetragonal_along_a": 0.31, "polar_along_c": -0.11, "antipolar_along_c": -0.087}}, "gap_eV": {"r²SCAN+rVV10": 4.77, "HSE06": 5.94}}}, "with the layers changing roles": {"motion": "The spacer layers turn polar as the polar ones turn into spacers. Halfway is the Pbcn structure, or the tetragonal one where the antipolar shift vanishes.", "barrier_meV_per_formula_unit": {"r²SCAN+rVV10": 92.8, "r²SCAN": 67.0, "PBEsol": 92.6, "LDA": 136.7, "HSE06": 53.3}, "HSE06_along_the_band": {"about": "The r²SCAN+rVV10 top is image 8, where the start is 0. HSE06 was run on each inner image whose r²SCAN+rVV10 energy over the start is positive and exceeds 80% of HSE06's at that top, and its highest counts as its top. Its own path wasn't relaxed.", "energy_by_image_meV_per_formula_unit": {"2": 29.9, "3": 45.8, "4": 40.7, "5": 26.3, "6": 15.4, "7": 28.8, "8": 47.9, "9": 53.3, "10": 41.5}}, "another_way": "In r²SCAN+rVV10 this band keeps an antipolar shift halfway, as the Pbcn structure does. A second band to the same state, begun by the tetragonal structure, has a barrier of 57.6 meV per formula unit. So this route's other values aren't for the lowest way to that state.", "polarisation_uC_per_cm2": {"r²SCAN+rVV10": 50.7, "r²SCAN": 48.7, "PBEsol": 51.5, "LDA": 54.0}, "steepest_slope_as_a_field_there_and_back_MV_per_cm": {"r²SCAN+rVV10": [16.1, 14.7], "r²SCAN": [12.7, 11.4], "PBEsol": [15.7, 14.3]}, "reversed_state's_energy_meV_per_formula_unit": {"r²SCAN+rVV10": 15.1, "r²SCAN": 14.9, "PBEsol": 15.3, "LDA": 15.8}, "no_field": "In LDA the band takes another way, or is too irregular for one.", "antipolar_shift_near_halfway_A": {"r²SCAN+rVV10": 0.38, "r²SCAN": 0.39, "PBEsol": 0.38, "LDA": 0.36}, "r²SCAN+rVV10": {"anions'_mean_travel_against_the_cations_A": 0.548, "effective_charge_of_an_anion_over_that_travel_e": -1.94, "images": {"charge_switched_uC_per_cm2": [0.0, 10.4, 21.5, 31.9, 41.7, 46.8, 51.1, 54.8, 62.1, 70.2, 80.0, 91.1, 101.5], "energy_meV_per_formula_unit": [0.0, 14.4, 49.4, 79.0, 89.2, 85.8, 82.7, 87.0, 93.0, 85.9, 60.8, 28.4, 15.1], "largest_force_left_eV_per_A": 0.04}}, "top": {"r²SCAN+rVV10": {"a_b_c_A": [5.533, 5.01, 5.134], "volume_per_cation_site_A3": 35.57, "by_element": {"Ga": {"coordination": 4.9, "bond_A": 1.965, "bader_charge_e": 2.02}, "Hf": {"coordination": 5.8, "bond_A": 2.084, "bader_charge_e": 2.74}, "Zr": {"coordination": 5.7, "bond_A": 2.095, "bader_charge_e": 2.7}, "O": {"coordination": 2.9, "bond_A": 2.085, "bader_charge_e": -1.36}, "F": {"coordination": 2.7, "bond_A": 2.188, "bader_charge_e": -0.81}}, "mean_anion_shifts_from_fluorite_A": {"tetragonal_along_a": 0.488, "polar_along_c": -0.069, "antipolar_along_c": 0.306}}, "gap_eV": {"r²SCAN+rVV10": 5.07, "HSE06": 6.23}}}, "across the cation planes": {"motion": "The threefold oxygens go on through a plane of cations, by the Pbcm structure. That moves charge the opposite way to the other two routes.", "barrier_meV_per_formula_unit": {"r²SCAN+rVV10": 138.4, "r²SCAN": 152.0, "PBEsol": 142.5, "LDA": 138.7, "HSE06": 171.1}, "polarisation_uC_per_cm2": {"r²SCAN+rVV10": 68.7, "r²SCAN": 70.1, "PBEsol": 68.3, "LDA": 67.9}, "steepest_slope_as_a_field_there_and_back_MV_per_cm": {"r²SCAN+rVV10": [14.1, 14.1], "r²SCAN": [15.1, 15.1], "PBEsol": [14.7, 14.7], "LDA": [14.5, 14.6]}, "reversed_state's_energy_meV_per_formula_unit": {"r²SCAN+rVV10": -0.7, "r²SCAN": -0.7, "PBEsol": -0.7, "LDA": -0.8}, "r²SCAN+rVV10": {"anions'_mean_travel_against_the_cations_A": 0.718, "effective_charge_of_an_anion_over_that_travel_e": -2.0, "images": {"charge_switched_uC_per_cm2": [0.0, 8.2, 18.5, 32.5, 49.9, 68.7, 87.2, 104.5, 118.7, 129.4, 137.4], "energy_meV_per_formula_unit": [0.0, 33.4, 73.4, 118.3, 138.3, 119.0, 74.8, 33.7, 7.7, -0.7], "largest_force_left_eV_per_A": 0.03}}, "top": {"r²SCAN+rVV10": {"a_b_c_A": [5.272, 4.98, 4.968], "volume_per_cation_site_A3": 32.61, "by_element": {"Ga": {"coordination": 5.2, "bond_A": 1.986, "bader_charge_e": 2.02}, "Hf": {"coordination": 6.2, "bond_A": 2.114, "bader_charge_e": 2.72}, "Zr": {"coordination": 6.1, "bond_A": 2.124, "bader_charge_e": 2.68}, "O": {"coordination": 3.1, "bond_A": 2.101, "bader_charge_e": -1.35}, "F": {"coordination": 2.0, "bond_A": 2.167, "bader_charge_e": -0.81}}, "mean_anion_shifts_from_fluorite_A": {"tetragonal_along_a": 0.371, "polar_along_c": 0.622, "antipolar_along_c": 0.622}}, "gap_eV": {"r²SCAN+rVV10": 4.59, "HSE06": 5.62}}}}, "easiest_uniform_route": {"r²SCAN+rVV10": "by the tetragonal structure", "r²SCAN": "by the tetragonal structure", "PBEsol": "by the tetragonal structure", "LDA": "by the tetragonal structure", "HSE06": "by the tetragonal structure", "note": "r²SCAN+rVV10 counts the second band with the layers changing roles. The other methods have only the first bands."}, "lowest_free_path_found": {"search": "PET-MAD relaxed 14 paths, towards 3 reversed states. The one that was kept, by its r²SCAN+rVV10 top, began as the route by the tetragonal structure, taken as a moving front. It has 2 high summits in PET-MAD, of which r²SCAN+rVV10 refined 1. No path began from the second, lower band with the layers changing roles, which might have led to a lower one.", "barrier_meV_per_formula_unit": {"r²SCAN+rVV10": 49.2, "r²SCAN": 48.2, "PBEsol": 47.6, "LDA": 44.6, "HSE06": 47.5}, "note": "Its rows of oxygen are in step at its top, as at a saddle of uniform reversal, though a single atom can lead the motion there. That top is lower than the bands above found.", "r²SCAN+rVV10": {"barrier_eV_per_cell": 1.57, "rows_of_oxygen_at_the_top": {"under a fifth of the way": 0, "on their way": 8, "over four fifths of the way": 0}}, "top": {"r²SCAN+rVV10": {"a_b_c_A": [5.222, 5.065, 5.071], "volume_per_cation_site_A3": 33.53, "by_element": {"Ga": {"coordination": 4.0, "bond_A": 1.896, "bader_charge_e": 1.99}, "Hf": {"coordination": 6.3, "bond_A": 2.123, "bader_charge_e": 2.73}, "Zr": {"coordination": 6.4, "bond_A": 2.137, "bader_charge_e": 2.7}, "O": {"coordination": 3.1, "bond_A": 2.121, "bader_charge_e": -1.35}, "F": {"coordination": 3.0, "bond_A": 2.204, "bader_charge_e": -0.81}}, "mean_anion_shifts_from_fluorite_A": {"tetragonal_along_a": 0.306, "polar_along_c": -0.097, "antipolar_along_c": -0.075}}, "gap_eV": {"r²SCAN+rVV10": 4.73, "HSE06": 5.89}}}, "changes": {"from": "Hf0.5Zr0.5O2, stress-free", "the barrier to uniform reversal by the tetragonal structure, in meV per formula unit": {"r²SCAN+rVV10": -10.0, "r²SCAN": -3.4, "LDA": -7.9, "HSE06": -9.6, "methods_agree_on_the_sign": "yes"}, "the barrier to uniform reversal with the layers changing roles, in meV per formula unit": {"r²SCAN+rVV10": -5.5, "r²SCAN": -3.1, "PBEsol": -4.7, "LDA": -8.0, "HSE06": -1.0, "methods_agree_on_the_sign": "too close to tell"}, "the barrier to uniform reversal across the cation planes, in meV per formula unit": {"r²SCAN+rVV10": -9.8, "r²SCAN": -9.8, "PBEsol": -9.9, "LDA": -9.6, "HSE06": -10.4, "methods_agree_on_the_sign": "yes"}, "the barrier on the lowest free path found, in meV per formula unit": {"methods_agree_on_the_sign": "yes", "note": "The two paths lead to different reversed states, by different routes, which the methods can rank differently. The two paths differ in kind, as only one has its rows in step at its top."}, "the polarisation that reverses by the tetragonal structure, in μC/cm²": {"r²SCAN+rVV10": -3.4, "r²SCAN": -3.6, "PBEsol": -3.4, "LDA": -3.2, "methods_agree_on_the_sign": "yes"}, "the polarisation that reverses across the cation planes, in μC/cm²": {"r²SCAN+rVV10": 1.4, "r²SCAN": 1.6, "PBEsol": 1.3, "LDA": 1.2, "methods_agree_on_the_sign": "yes"}}, "r²SCAN+rVV10_structure_at_the_top_by_the_tetragonal_structure": {"cell_A": [[10.454, 0.0, 0.0], [0.0, 10.133, 0.0], [0.0, 0.0, 10.141]], "fractional_positions": {"Ga": "0.9965 0.9992 0.0193", "Hf": "0.9921 0.0022 0.5232; 0.0082 0.2399 0.7808; 0.9920 0.5001 0.5216; 0.0011 0.7540 0.2630; 0.2381 0.2516 0.5262; 0.2364 0.7489 0.5251; 0.5080 0.2506 0.2801; 0.5092 0.2494 0.7793; 0.4936 0.5032 0.0286; 0.4907 0.5044 0.5291; 0.5060 0.7477 0.2805; 0.7594 0.0045 0.7772; 0.7446 0.2420 0.0239; 0.7448 0.2438 0.5236; 0.7398 0.7425 0.0263", "Zr": "0.0028 0.2435 0.2658; 0.9952 0.5009 0.0203; 0.9962 0.7468 0.7704; 0.2565 0.0083 0.2792; 0.2647 0.0146 0.7729; 0.2479 0.2508 0.0303; 0.2523 0.5050 0.2795; 0.2531 0.5043 0.7761; 0.2492 0.7471 0.0344; 0.4966 0.0037 0.0287; 0.4944 0.0037 0.5263; 0.5041 0.7485 0.7759; 0.7587 0.9953 0.2705; 0.7573 0.4968 0.2737; 0.7539 0.5004 0.7725; 0.7429 0.7450 0.5241", "O": "0.1568 0.1361 0.1627; 0.1010 0.1206 0.4041; 0.1468 0.1230 0.6541; 0.1051 0.1054 0.9071; 0.0944 0.3722 0.1324; 0.1574 0.3664 0.3839; 0.0842 0.3620 0.6314; 0.1589 0.3582 0.8797; 0.1469 0.6286 0.1548; 0.0971 0.6232 0.3997; 0.1426 0.6200 0.6500; 0.1010 0.6242 0.9007; 0.0887 0.8713 0.1159; 0.1578 0.8635 0.3758; 0.0875 0.8646 0.6298; 0.4030 0.1369 0.1495; 0.3528 0.1378 0.4024; 0.3967 0.1333 0.6530; 0.3581 0.1377 0.8997; 0.3418 0.3947 0.1331; 0.4102 0.3908 0.3825; 0.3360 0.3898 0.6310; 0.4112 0.3890 0.8827; 0.3968 0.6393 0.1466; 0.3502 0.6369 0.3987; 0.3924 0.6343 0.6483; 0.3503 0.6331 0.8993; 0.3394 0.8938 0.1324; 0.4104 0.8898 0.3815; 0.3363 0.8891 0.6312; 0.4090 0.8891 0.8840; 0.6514 0.1146 0.1456; 0.6022 0.1168 0.3968; 0.6485 0.1171 0.6474; 0.6053 0.1161 0.8964; 0.5912 0.3614 0.1313; 0.6605 0.3591 0.3810; 0.5864 0.3622 0.6314; 0.6605 0.3617 0.8830; 0.6447 0.6133 0.1465; 0.5992 0.6145 0.3973; 0.6425 0.6169 0.6462; 0.5996 0.6173 0.8975; 0.5897 0.8603 0.1321; 0.6581 0.8604 0.3807; 0.5875 0.8620 0.6308; 0.6642 0.8633 0.8822; 0.9054 0.1123 0.1356; 0.8514 0.1321 0.3903; 0.8984 0.1332 0.6422; 0.8507 0.1468 0.8844; 0.8457 0.3689 0.1364; 0.9109 0.3852 0.3801; 0.8336 0.3895 0.6248; 0.9123 0.3927 0.8749; 0.8966 0.6191 0.1468; 0.8489 0.6309 0.3944; 0.8936 0.6305 0.6446; 0.8494 0.6378 0.8935; 0.8412 0.8611 0.1450; 0.9095 0.8857 0.3841; 0.8392 0.8842 0.6346; 0.9200 0.8996 0.8813", "F": "0.1709 0.8529 0.8664"}}, "notes_on_the_results": {"doubts": ["In LDA the band with the layers changing roles turns sharply at its highest image, which thus wasn't climbing when the band ended. So that barrier is only that image's height, and may be no saddle's."]}, "run_times": ["tighter r²SCAN+rVV10 relaxations of the phases in our DFT code, 5 runs (96 atoms): 93 to 164 s each on 8 vCPUs (AMD EPYC, Intel Xeon).", "one route's r²SCAN+rVV10 relaxations and elastic bands in our DFT code, with starts and steps from PET-MAD, 4 runs (96 atoms): 818 to 2,898 s each on 8 vCPUs (Intel Xeon).", "a search for paths with PET-MAD, and its r²SCAN+rVV10 saddles in our DFT code, 2 runs (96 atoms): 1,168 to 2,115 s each on 16 vCPUs (AMD EPYC, Intel Xeon).", "r²SCAN+rVV10 single points in our DFT code, with a search for lower electronic states and Bader charges (96 atoms): 1,573 s on 8 vCPUs (AMD EPYC).", "the phases, bands and saddle relaxed again in r²SCAN, in our DFT code, with steps from PET-MAD (96 atoms): 9,008 s on 8 vCPUs (Intel Xeon).", "tighter r²SCAN relaxations of the phases in our DFT code (96 atoms): 281 s on 8 vCPUs (AMD EPYC).", "r²SCAN single points in our DFT code, with a search for lower electronic states (96 atoms): 1,394 s on 8 vCPUs (Intel Xeon).", "the phases, bands and saddle relaxed again in PBEsol, in our DFT code, with steps from PET-MAD (96 atoms): 1,972 s on 8 vCPUs (Intel Xeon).", "tighter PBEsol relaxations of the phases in our DFT code (96 atoms): 411 s on 8 vCPUs (Intel Xeon).", "PBEsol single points in our DFT code, with a search for lower electronic states (96 atoms): 563 s on 8 vCPUs (Intel Xeon).", "the phases, bands and saddle relaxed again in LDA, in our DFT code, with steps from PET-MAD (96 atoms): 1,661 s on 8 vCPUs (Intel Xeon).", "tighter LDA relaxations of the phases in our DFT code (96 atoms): 207 s on 8 vCPUs (Intel Xeon).", "LDA single points in our DFT code, with a search for lower electronic states (96 atoms): 445 s on 8 vCPUs (Intel Xeon).", "HSE06 single points in our DFT code, with a search for lower electronic states, 2 runs (96 atoms): 76 to 95 s each on one H100.", "r²SCAN+rVV10 single points in our DFT code, with a search for lower electronic states and Berry phases (96 atoms): 2,502 s on 8 vCPUs (Intel Xeon).", "r²SCAN single points in our DFT code, with a search for lower electronic states and Berry phases (96 atoms): 2,162 s on 8 vCPUs (Intel Xeon).", "PBEsol single points in our DFT code, with a search for lower electronic states and Berry phases (96 atoms): 969 s on 8 vCPUs (Intel Xeon).", "LDA single points in our DFT code, with a search for lower electronic states and Berry phases (96 atoms): 1,046 s on 8 vCPUs (Intel Xeon).", "r²SCAN+rVV10 single points in our DFT code, with a search for lower electronic states (96 atoms): 187 s on 8 vCPUs (AMD EPYC)."]}